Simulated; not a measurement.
{"formula": "Fr2S2O7", "space_group": "P-1", "property": "relaxed structure and formation energy", "method": {"name": "r²SCAN", "program": "dft", "known_error": "On oxides and halides in our tests, it missed measured formation enthalpies by 0.07 eV per atom and volumes by 1% on average."}, "notes": ["The values with spin–orbit coupling rest on a further run, with no atom moved. All the others leave it out.", "The hull is built from a list of measured and predicted phases of these elements, in the same method. Most of those were relaxed by a learned potential and then loosely by DFT, which in a few left the potential's cell as it was.", "A label such as Fr1 counts that element's sites, in the structure's order.", "Nearly all the compounds of Fr from which the hull is built are copies of like elements' compounds, so a missing competing phase is likelier than usual.", "Francium has no stable isotope, so this crystal is radioactive.", "The gap in r²SCAN is typically 20 to 30% too narrow, by our tests."], "caution": "Some of these results are doubtful; see the notes after them.", "structure": {"cell": {"a": 7.1, "b": 8.243, "c": 8.197, "alpha": 80.73, "beta": 85.76, "gamma": 71.8}, "sites": [["Fr", "2i", 0.1955, 0.3455, 0.321], ["Fr", "2i", 0.2526, 0.968, 0.8072], ["S", "2i", 0.2895, 0.8208, 0.3442], ["S", "2i", 0.3568, 0.391, 0.8175], ["O", "2i", 0.1295, 0.766, 0.4308], ["O", "2i", 0.3157, 0.5655, 0.8509], ["O", "2i", 0.2285, 0.9475, 0.1977], ["O", "2i", 0.2273, 0.3703, 0.6986], ["O", "2i", 0.4182, 0.8643, 0.4478], ["O", "2i", 0.3864, 0.2594, 0.962], ["O", "2i", 0.4223, 0.639, 0.2774]], "relaxed_in": "r²SCAN", "before_relaxation": {"source": "a guess, made by putting other elements into another crystal's structure, with its cell estimated from like compounds, by learned potentials and a fit to DFT's volumes", "space_group": "P-1", "cell": {"a": 7.899, "b": 8.016, "c": 8.143, "alpha": 84.7, "beta": 84.85, "gamma": 62.44}, "sites": [["Fr", "2i", 0.1951, 0.3221, 0.3146], ["Fr", "2i", 0.2284, 0.9517, 0.8343], ["S", "2i", 0.297, 0.7921, 0.3501], ["S", "2i", 0.3178, 0.3789, 0.8226], ["O", "2i", 0.1821, 0.7001, 0.4188], ["O", "2i", 0.2083, 0.5683, 0.8843], ["O", "2i", 0.2103, 0.9304, 0.212], ["O", "2i", 0.2252, 0.3409, 0.6923], ["O", "2i", 0.3722, 0.8617, 0.4712], ["O", "2i", 0.3889, 0.2255, 0.9517], ["O", "2i", 0.4877, 0.609, 0.2658]]}}, "values": {"formation_energy_eV_per_atom": -1.777, "energy_above_hull_meV_per_atom": 0, "band_gap_eV": 5.57, "gap_is_direct": false, "least_direct_gap_eV": 5.59, "density_g_per_cm3": 4.59, "volume_Å3_per_atom": 20.44, "magnetic_order": "none", "formation_energy_with_spin_orbit_eV_per_atom": -1.776, "band_gap_with_spin_orbit_eV": 5.57, "least_direct_gap_with_spin_orbit_eV": 5.59, "dimensions_of_bonding": 3, "is_polar": false, "nearest_neighbours_Å": {"S–O": 1.44, "Fr–O": 3.16}, "neighbours": {"Fr1": "11 O at 3.16 to 3.89 Å [1 more O at 4.13 Å]", "Fr2": "9 O at 3.17 to 3.48 Å [2 more O at 3.95 to 4.00 Å]", "S1 and S2": "4 O (3 at 1.44 to 1.45 and 1 at 1.66 Å)", "O1, O3, O4 and O6": "1 S at 1.45 Å and 3 Fr at 3.16 to 3.60 Å", "O2": "1 S at 1.44 Å and 3 Fr (1 at 3.17, 1 at 3.80 and 1 at 3.89 Å)", "O5": "1 S at 1.45 Å and 4 Fr at 3.23 to 3.78 Å", "O7": "2 S at 1.66 Å (125° apart) and 1 Fr at 3.26 Å"}, "shortest_distances_of_other_pairs_Å": {"Fr–S": 3.8}, "lowest_mixture_of_other_formulas": [{"formula": "Fr2SO4", "space_group": "Pnma", "share_of_atoms": 0.636, "formation_energy_eV_per_atom": -1.989, "structure_is_by_analogy": true}, {"formula": "SO3", "space_group": "P2_1/c", "share_of_atoms": 0.364, "formation_energy_eV_per_atom": -1.117, "structure_is_from": "the Materials Project"}], "energy_above_that_mixture_meV_per_atom": -105}, "notes_on_the_results": {"notes": ["DFT reaches this structure both by itself and after a learned potential has taken the relaxation's first steps. No distortion of lower symmetry was looked for, except any that an order of spins or orbitals brings, so the crystal may be unstable against one.", "The crystal's relaxation moved far from the starting structure.", "Through its 4 O, each S shares a corner with 1 S (S–O–S 125°). That count leaves out Fr.", "The formation energy is relative to bcc Fr (a calculated form, as the solid has never been made), orthorhombic S₈ and O₂ molecules.", "No moments survive from a start with parallel spins.", "The band gap is indirect, from a point near k = (0.35, 0.43, −0.18) to Γ. The least direct gap lies at Γ. Here k is in the reciprocal axes of the conventional cell."]}, "run_times": {"relaxation_and_ground_state": ["The learned potential PET-MAD, first guess at the structure, which DFT may not use (22 atoms): 15 s on 4 vCPUs (AMD EPYC).", "r²SCAN single point, 3 runs (22 atoms): from 39 s (24 k-points, spin-polarised) to 57 s (3×3×3 k-mesh, spin-polarised) on 16 vCPUs (Intel Xeon), summing to 2.3 min.", "r²SCAN single point (22 atoms, 18 k-points): 22 s on 4 vCPUs (Intel Xeon).", "r²SCAN relaxation, 4 runs (22 atoms): from 20 s (18 k-points, 2 steps) to 3.0 min (24 k-points, 20 steps) on 16 vCPUs (Intel Xeon), summing to 8.0 min.", "r²SCAN single point with band energies, 2 runs (22 atoms, 24 k-points): 21 s (bands at 22 k-points) and 54 s (bands at 107 k-points) on 16 vCPUs (Intel Xeon).", "r²SCAN+SOC single point with band energies (22 atoms, 18 k-points, bands at 15 k-points): 3.2 min on 16 vCPUs (Intel Xeon).", "Together these used 4.0 vCPU-hours."]}}